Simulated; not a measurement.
{"formula": "Sb4Se3S3", "space_group": "Pmc2_1", "property": "self-trapping of a carrier as a small polaron", "of": {"carrier": "hole"}, "method": {"name": "r²SCAN+rVV10 supercell at one k-point, searched from several distortions in PBEsol, with the carrier's self-interaction avoided by taking its energy from an orbital of the distorted, neutral cell and its forces from a run with a twentieth of it", "program": "VASP 6.6.1, with our DFT code for the permittivities", "known_error": "In 34 cases in oxides and halides, of which only three were free holes, it agreed with measurement on whether a carrier traps itself."}, "notes": ["Only a few of the crystal's bonds and sites were distorted, so a trap elsewhere isn't ruled out.", "The values leave out spin–orbit coupling.", "The remaining notes are on the crystal's structure and ground state.", "Without spin–orbit coupling, a narrow gap in r²SCAN+rVV10 of a compound of Sb, Te, Hg or Tl can be too wide as well as too narrow."], "values": {"trapping_energy_eV": 0.0}, "structure": {"cell": {"a": 3.913, "b": 11.407, "c": 11.611}, "sites": [["Sb", "2a", 0, 0.0885, 0], ["Sb", "2a", 0, 0.2937, 0.3222], ["Sb", "2b", 0.5, 0.2098, 0.6225], ["Sb", "2b", 0.5, 0.4212, 0.9395], ["Se", "2a", 0, 0.049, 0.6869], ["Se", "2a", 0, 0.3815, 0.5285], ["Se", "2b", 0.5, 0.1233, 0.4152], ["S", "2a", 0, 0.3099, 0.8472], ["S", "2b", 0.5, 0.1968, 0.0932], ["S", "2b", 0.5, 0.4454, 0.2651]], "relaxed_in": "r²SCAN+rVV10", "starting_structure": "a calculated one from the Materials Project"}, "ground_state": {"method": "r²SCAN+rVV10", "program": "our DFT code", "energy_above_hull_meV_per_atom": 7, "magnetic_order": "none"}, "notes_on_the_results": {"notes": ["The supercell has 60 atoms, and its images lie 11.4 Å apart. In that cell, at one mean-value k-point, away from Γ, VASP relaxed seven starting distortions with PBEsol, in which none bound the hole, and then the likeliest of them with r²SCAN+rVV10. In r²SCAN+rVV10, at that k-point, the undistorted cell's highest filled orbital is 44% on Se, 31% on S and 25% on Sb, counting only what lies within spheres about the atoms.", "No self-trapped hole was found. From the likeliest starting structure it spread too far to count as localised in both functionals, even when the forces that it exerts on the atoms were artificially increased. So the trapping energy is given as 0. A large polaron, wider than the cell, isn't ruled out.", "A starting distortion around a single atom was calculated for Se, S and Sb. A lower state may have been missed, since the starting structures covered two of the three sites of Se, one of the three sites of S and one of the four sites of Sb."]}, "run_times": {"this_property": ["Our DFT code, r²SCAN single point, 2 runs (20 atoms): 11 s (20 k-points) and 1.7 min (90 k-points) on 4 vCPUs.", "Our DFT code, r²SCAN single point with band energies, 2 runs (20 atoms, 20 k-points): 28 s (bands at 51 k-points) and 37 s (bands at 60 k-points) on 16 vCPUs.", "Our DFT code, r²SCAN single point with band energies (20 atoms, 20 k-points, bands at 13 k-points): 23 s on 4 vCPUs (AMD EPYC 9R45).", "Our DFT code, r²SCAN DFPT Γ-point phonons, permittivity and Born charges with their ground state (20 atoms, 40 k-points, 160-point k-mesh for the density and further k-points of its own for the field's response): 13 s on one H100 GPU.", "Our DFT code, r²SCAN DFPT Γ-point phonons with their ground state (20 atoms, 162 k-points): 4.8 min on 16 vCPUs (AMD EPYC).", "pydefect, finite-size charge corrections: 3 s on 4 vCPUs (Intel Xeon)."]}}